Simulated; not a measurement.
{"formula": "MnRuIr2", "space_group": "I4/mmm", "property": "relaxed structure and formation energy", "method": {"name": "r²SCAN", "program": "dft", "known_error": "On magnetic metals in our tests, it missed measured formation enthalpies by 0.08 eV per atom and volumes by 2% on average. Its competing phases and elements may have used any of our builds. Put on one zero, their energies agreed within 0.13 meV per atom in nine of ten, but about one magnetic run in fifty ended in another state."}, "notes": ["A learned potential took the relaxation's first steps, and DFT finished it. No distortion of lower symmetry was looked for, except any that an order of spins or orbitals brings, so the crystal may be unstable against one.", "The values with spin–orbit coupling rest on a further run, with no atom moved and the spins started along c. All the others leave it out.", "The hull is built from a list of measured and predicted phases of these elements, in the same method. Most of those were relaxed by a learned potential and then loosely by DFT, which in a few left the potential's cell as it was.", "In our tests the cohesive energies of 22 transition metals missed by 0.4 eV per atom on average, and a compound carries its elements' errors in proportion.", "The states at the Fermi level are averaged over about 0.1 eV.", "The formation energy is relative to antiferromagnetic δ-Mn (lower in r²SCAN than its usual form), hcp Ru and fcc Ir.", "Our list of phases has no other structure of this formula, so none was compared.", "r²SCAN can give a metal moments that are too large, or that the real one lacks, and can choose the wrong order."], "structure": {"cell": {"a": 3.804, "c": 7.614}, "sites": [["Mn", "2a", 0, 0, 0], ["Ru", "2b", 0, 0, 0.5], ["Ir", "4d", 0, 0.5, 0.25]], "relaxed_in": "r²SCAN", "before_relaxation": {"source": "a calculated one from the Alexandria database", "space_group": "I4/mmm", "cell": {"a": 3.804, "c": 7.632}, "sites": [["Mn", "2a", 0, 0, 0], ["Ru", "2b", 0, 0, 0.5], ["Ir", "4d", 0, 0.5, 0.25]]}}, "values": {"formation_energy_eV_per_atom": -0.204, "energy_above_hull_meV_per_atom": 58, "cohesive_energy_eV_per_atom": 6.15, "band_gap_eV": 0.0, "states_at_fermi_level_per_eV_per_atom": 0.76, "unenhanced_sommerfeld_coefficient_mJ_per_K2_per_mol_of_atoms": 1.8, "density_g_per_cm3": 16.29, "volume_Å3_per_atom": 13.77, "magnetic_order": "antiferromagnetic", "kind_of_order_is_decided_in_this_method": true, "net_moment_μB_per_formula_unit": 0.0, "formation_energy_with_spin_orbit_eV_per_atom": -0.208, "band_gap_with_spin_orbit_eV": 0.0, "states_at_fermi_level_with_spin_orbit_per_eV_per_atom": 0.79, "dimensions_of_bonding": 3, "is_polar": false, "nearest_neighbours_Å": {"Ir–Ir": 2.69, "Mn–Ru": 2.69}, "neighbours": {"Mn": "4 Ru at 2.69 Å and 8 Ir at 2.69 Å [cuboctahedron]", "Ru": "4 Mn at 2.69 Å and 8 Ir at 2.69 Å [cuboctahedron]", "Ir": "4 Ir at 2.69 Å, 4 Mn at 2.69 Å and 4 Ru at 2.69 Å [cuboctahedron]"}, "shortest_distances_of_other_pairs_Å": {"Mn–Mn": 3.8, "Ru–Ru": 3.8}, "lowest_mixture_of_other_formulas": [{"formula": "MnIr", "space_group": "P4/mmm", "share_of_atoms": 0.5, "formation_energy_eV_per_atom": -0.471, "structure_is_by_analogy": true}, {"formula": "RuIr", "space_group": "Pmma", "share_of_atoms": 0.5, "formation_energy_eV_per_atom": -0.052, "structure_is_from": "our own calculations"}], "energy_above_that_mixture_meV_per_atom": 58}, "run_times": {"relaxation_and_ground_state": ["The learned potential PET-OMat, first guess at the structure, which DFT may not use (4 atoms): 13 s on 4 vCPUs (AMD EPYC).", "r²SCAN single point, 8 runs (spin-polarised): from 8 s (4 atoms, 800 k-points, light settings) to 53 s (8 atoms, 432 k-points, light settings) on 4 vCPUs (Intel Xeon), summing to 3.1 min.", "r²SCAN single point, 3 runs (spin-polarised): from 11 s (8 atoms, 500 k-points, light settings) to 23 s (16 atoms, 256 k-points, light settings) on 16 vCPUs (Intel Xeon), summing to 49 s.", "r²SCAN relaxation (4 atoms, 800 k-points, spin-polarised, 7 steps): 34 s on 4 vCPUs (Intel Xeon).", "r²SCAN relaxation, 2 runs (spin-polarised, 5 steps): 23 s (8 atoms, 384 k-points) and 30 s (4 atoms, 3,888 k-points) on 16 vCPUs (Intel Xeon).", "r²SCAN single point (4 atoms, 800 k-points, spin-polarised, light settings): 34 s on 4 vCPUs (Intel Xeon).", "r²SCAN single point with band energies (8 atoms, 810 k-points, bands at 175 k-points, spin-polarised): 24 s on 16 vCPUs (Intel Xeon).", "r²SCAN single point with density of states (8 atoms, 216 k-points, 1,728-point k-mesh for the density of states, spin-polarised): 15 s on 16 vCPUs (Intel Xeon).", "r²SCAN+SOC single point with density of states (8 atoms, 216 k-points, 1,728-point k-mesh for the density of states): 36 s on 16 vCPUs (Intel Xeon).", "Together these used 65 vCPU-minutes."]}}